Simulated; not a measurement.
{"formula": "Mo", "space_group": "Im-3m", "property": "the elastic constants, and the bulk, shear and Young's moduli", "method": {"name": "small strains, starting from the crystal as relaxed in LDA", "program": "our DFT code", "run_in": "LDA", "as_run": ["Our DFT code strained the relaxed crystal, in LDA."], "in_general": "The cell is strained slightly along each independent direction, its atoms are relaxed, and the elastic constants are read from the stresses, in the ground state's own method and magnetic order. The moduli are Hill's means for a dense polycrystal at 0 K. They say how a perfect crystal gives at first, and nothing of when it yields or breaks. Our DFT code, VASP or ABINIT gives the forces and stresses, and our own scripts fit the constants to them. Outside our DFT code they also relax the atoms, and they correct VASP's stress for its cutoff."}, "notes": ["Our DFT code strained the relaxed crystal, in LDA."], "structure": {"cell": {"a": 3.111}, "sites": [["Mo", "2a", 0, 0, 0]], "relaxed_in": "LDA", "starting_structure": "a measured one from the Crystallography Open Database"}, "values": {"bulk_modulus_in_GPa": 295, "shear_modulus_in_GPa": 129, "Young's_modulus_in_GPa": 338}, "notes_on_the_results": {"notes": ["Elastic constants in GPa (atoms relaxed under strains of about 2%): C₁₁ = 518, C₁₂ = 183, C₄₄ = 108.", "A polycrystal, by Hill's mean: bulk modulus 295 GPa, shear modulus 129 GPa, Young's modulus 338 GPa, Poisson's ratio 0.31."]}, "run_times": {"this_calculation": ["Our DFT code, LDA relaxation in a fixed cell for the elastic constants, 2 runs (1 atom, 30×30×30 k-mesh, 1 step): 6 to 18 s each on 4 vCPUs."]}}